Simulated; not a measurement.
{"fragment": "CH3CH2O", "formula": "C2H5O", "covered_by": "(MeCp)*, 3 in the cell, or 1.9 a nm²", "abbreviations": {"MeCp": "methylcyclopentadienyl, C6H7"}, "face": "Ir(111)", "about": "Part of a network of reactions for the thermal atomic layer deposition of Ir on itself. The slab was cut from the crystal at rev-vdW-DF2's lattice (a = 3.859 Å), and is 11.1 Å thick, with its lowest 67% of atoms held. In rev-vdW-DF2's tests of this slab with Cl, CO and an adatom, a finer k-mesh than the energies' moved an energy of adsorption by up to 0.02 eV (1.0%), a wider cell (where the site was the same) by 0.05 eV (2.3%), and more held layers by 0.06 eV (2.9%), where the percentages are of those energies' mean size.", "method": "Plane-wave PAW DFT in our DFT code. rev-vdW-DF2 made the structures and vibrations, from starts that learned potentials proposed, and r²SCAN+rVV10, optB88-vdW and RPBE are single points on those structures. optB88-vdW is close kin to rev-vdW-DF2, so their agreement shows little. RPBE has no dispersion, so it binds large fragments too weakly, to the slab and to each other. A star marks what is adsorbed. Energies are electronic, with no zero-point energy unless they say so. PET-MAD ran with D3 dispersion. The slab is Ir150, with its lowest 100 atoms held, in a cell of 1.61 nm² by 30 Å, with a dipole correction. Its k-mesh is 2×2 shifted for structures and 3×3 shifted for energies, which are extrapolated from a Gaussian smearing of 0.2 eV. Each energy had a search for lower electronic states. rev-vdW-DF2's also tested for a magnet, and the other methods have spin only where it found one. In a bond or a structure the slab's atoms are marked (s) and the layer's (l), and z is from the slab's highest atom under the layer alone. Atoms count as bonded within 1.22 times the sum of their covalent radii plus 0.1 Å, and hollows of different stacking aren't told apart. Wavenumbers are with the slab held still, so by the reduced mass the stretch of a bond to one of its atoms is too low, by up to about half where that atom is much the lighter. The layer is held still too, so the stretch of a heavy atom's bond to one of its light atoms can be several times too low. The layer's copies are spectators, and whatever the equation names is added to them. Every structure has that same count, which stay whole on the slab but are arranged anew, and its energy is taken against the layer alone, as its own search arranged it, which needn't be the lowest way. What is added can squeeze the spectators into the rest of a small cell, which can cost more than on a wide face at this coverage. Only a metal atom that is added, bare or in a complex, may bond to spectators, and not if one of its ligands is their like. Any other bond to one counts as another species, and so as another step. Whether such a layer would form, or last at a process's temperature, isn't tested here.", "the_layer_alone_in_rev-vdW-DF2": {"copies_by_their_bonds": {"C to 1 Ir (×5)": 3}}, "known_errors": ["Against 9 binding energies of H, O and small molecules on Ru, Rh and Ir, derived from measurements, the mean absolute error was 0.33 eV (29% of the mean size) in rev-vdW-DF2, 0.49 (43%) in r²SCAN+rVV10, 0.33 (29%) in optB88-vdW and 0.29 (25%) in RPBE. In rev-vdW-DF2, all of them were too strong. RPBE's error is mostly that of NH₃ and two alkanes, which it binds too weakly or not at all. In rev-vdW-DF2, 7 differences between them of over 0.2 eV (0.61 on average) were 25% off, and 100% had the right sign. So rev-vdW-DF2 missed our pass mark (0.2 eV and 25%, with differences under 50% off and 85% right in sign). Trends between faces are barely tested. No measured case had a halogen, a precursor or a large ligand, or was on Mo or a compound.", "That check is of clean faces. Among spectators only two values were checked, water's binding among O on Ru and CO's barrier to burning among O on Rh (with 0.44 of a layer, against the measured 0.5), and the mean absolute error was 0.18 eV (20% of the mean size) in rev-vdW-DF2, 0.33 (37%) in r²SCAN+rVV10, 0.18 (21%) in optB88-vdW and 0.27 (30%) in RPBE. These are too few for a pass.", "A lower arrangement may exist. A fragment that is no step's reactant has seldom had such a start.", "Of 161 random states and tops on covered faces, a search twice as long from another seed found one lower by over 0.1 eV for 29 (18%), by 1.12 eV at most, and only a higher one for 25. It found one for 1 of the 2 that had none.", "In 14 random cases with no spin in the narrower cells, VASP's r²SCAN+rVV10 gave the saddles' heights over their two ends within 0.008 eV of this program's on average (1.0% of their mean size), and 0.04 eV at worst."], "search": "The learned potential PET-MAD relaxed 73 starts, and then 48 changes to the lowest. Some were set aside, as it bonded to a spectator (12 starts); it broke up (1 start). Another learned potential relaxed the lowest again. DFT relaxed 4 of the proposed structures.", "reaction": "2 CH4(g) + H2O(g) → CH3CH2O* + 2.5 H2(g)", "its_energy_eV": {"covered": {"rev-vdW-DF2": 1.59, "r²SCAN+rVV10": 1.68, "optB88-vdW": 1.43, "RPBE": 2.73, "range": "1.30 eV, 70% of their mean size (0.25 eV without RPBE)", "signs": "agree"}, "clean": {"rev-vdW-DF2": 1.48, "r²SCAN+rVV10": 1.48, "optB88-vdW": 1.4, "RPBE": 2.64}}, "rise_from_the_clean_face_eV": {"rev-vdW-DF2": 0.11, "r²SCAN+rVV10": 0.2, "optB88-vdW": 0.02, "RPBE": 0.09, "range": "0.18 eV, 171% of their mean size (0.18 eV without RPBE)", "signs": "too near zero to tell"}, "in_rev-vdW-DF2": {"bonded": "O to 1 Ir", "bonded_on_the_clean_face": "O to 3 Ir", "bonds_to_the_slab_Å": {"O8–Ir(s)": [2.01]}, "own_bonds_Å": {"C1–H2": 1.11, "C1–H3": 1.1, "C1–H4": 1.1, "C1–C5": 1.52, "C5–H6": 1.12, "C5–H7": 1.11, "C5–O8": 1.41}, "bader_charge_e": -0.45, "bader_charges_e": {"C1": 0.01, "H2": 0.0, "H3": -0.01, "H4": -0.01, "C5": 0.53, "H6": -0.01, "H7": -0.01, "O8": -0.96}, "work_function_eV": {"the_layer_alone": 4.01, "with_it": 3.89}, "wavenumbers_cm-1": "67 76 103 122 216 277 394 459 758 868 1016 1051 1100 1231 1303 1330 1384 1404 1418 2629 2843 2857 2954 2995", "to_the_nearest_spectators_Å": ["O8–H(l) 2.34", "H2–H(l) 2.55", "H6–H(l) 2.78"], "structure_Å": "C1 0.00 0.00 3.19; H2 0.56 -0.41 2.32; H3 -0.30 -0.84 3.84; H4 0.68 0.66 3.75; C5 -1.22 0.77 2.71; H6 -1.89 0.06 2.13; H7 -1.81 1.14 3.57; O8 -0.89 1.88 1.92; Ir(s) -0.80 1.79 -0.08; H(l) 0.21 3.88 2.46; H(l) 1.91 -2.56 2.54; H(l) -4.52 -0.73 2.53"}, "notes": ["Some of the clean face's values are from a cell of another width."], "run_times": ["a search for a fragment's layers with the learned potential PET-MAD (241 atoms): 2,875 s on 16 vCPUs (AMD EPYC).", "anneals by molecular dynamics, and relaxations with a learned potential, and not DFT (189 atoms): 151 s on one shared H100.", "relaxations with a learned potential, and not DFT, 2 runs (189 to 197 atoms): 2 s each on one shared H100.", "rev-vdW-DF2 relaxation of a slab in our DFT code, 8 runs (189 to 197 atoms): 233 to 1,339 s each on 16 vCPUs (AMD EPYC, Intel Xeon).", "a run of our DFT code that needed more memory, 2 runs (189 to 197 atoms): 253 to 367 s each on 16 vCPUs (AMD EPYC).", "rev-vdW-DF2 single point on a slab in our DFT code, with a search for lower electronic states, 2 runs (189 to 197 atoms): 833 to 839 s each on 32 vCPUs (AMD EPYC).", "a search for a fragment's poses with the learned potential PET-MAD (158 atoms): 1,256 s on 16 vCPUs (AMD EPYC).", "a search for a fragment's poses among spectators with the learned potential PET-MAD (197 atoms): 1,201 s on 16 vCPUs (Intel Xeon).", "r²SCAN+rVV10 single point on a slab in our DFT code, with a search for lower electronic states, 2 runs (189 to 197 atoms): 682 to 790 s each on 16 vCPUs (AMD EPYC).", "optB88-vdW single point on a slab in our DFT code, with a search for lower electronic states, 2 runs (189 to 197 atoms): 251 to 279 s each on 16 vCPUs (AMD EPYC).", "RPBE single point on a slab in our DFT code, with a search for lower electronic states, 2 runs (189 to 197 atoms): 181 to 240 s each on 16 vCPUs (AMD EPYC).", "rev-vdW-DF2 single point on a slab in our DFT code, with a search for lower electronic states (189 atoms): 160 s on 16 vCPUs (AMD EPYC).", "rev-vdW-DF2 force constants of an adsorbate by finite differences in our DFT code, 2 runs (197 atoms): 1,200 to 2,426 s each on 16 vCPUs (AMD EPYC, Intel Xeon)."]}